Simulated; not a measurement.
{"formula": "CaCo2(PO4)2", "space_group": "C2/c", "property": "band gap and magnetic moments under pressure", "method": {"name": "r²SCAN+U (U = 2.3 eV on Co), from cells of slightly less and more volume with the shape and atoms relaxed, at 0 K", "program": "dft", "known_error": "In our tests of r²SCAN on nine mostly stiff crystals without moments, the gap's dE/d ln V was on average 1.0 eV from the measured one and its dE/dP 7 meV per GPa, though a soft crystal's error per GPa can be many times that, and those tests say nothing of a magnet's slopes."}, "notes": ["The remaining notes are on the crystal's structure and ground state.", "In our tests on oxides, the gap in r²SCAN with a U missed measured ones by 0.5 eV on average, and was about as often too wide as too narrow.", "r²SCAN+U can choose the wrong magnetic order, or give one to a crystal that really has none."], "caution": "The crystal's structure or ground state is in some doubt; see the notes after the results.", "values": {"gap_slope_with_pressure_meV_per_GPa": -17.0, "gap_slope_with_log_volume_eV": 1.5, "least_direct_gap_slope_with_log_volume_eV": 1.24, "log_moment_slope_with_log_volume": 0.03, "hydrostatic_bulk_modulus_GPa": 88.1}, "structure": {"cell": {"a": 16.36, "b": 5.072, "c": 17.438, "beta": 119.32}, "sites": [["Ca", "8f", 0.1657, 0.1614, 0.1493], ["Co", "4c", 0.25, 0.25, 0], ["Co", "4e", 0, 0.0504, 0.25], ["Co", "8f", 0.0923, 0.1993, 0.4615], ["P", "8f", 0.0169, 0.2948, 0.6084], ["P", "8f", 0.2127, 0.2198, 0.3689], ["O", "8f", 0.0281, 0.403, 0.116], ["O", "8f", 0.0623, 0.1544, 0.6982], ["O", "8f", 0.0878, 0.2207, 0.9471], ["O", "8f", 0.0715, 0.1854, 0.564], ["O", "8f", 0.1104, 0.2286, 0.3512], ["O", "8f", 0.2217, 0.309, 0.2902], ["O", "8f", 0.229, 0.0869, 0.5537], ["O", "8f", 0.2467, 0.4413, 0.1012]], "relaxed_in": "r²SCAN+U (U = 2.3 eV on Co)", "starting_structure": "a calculated one from the Materials Project"}, "ground_state": {"method": "r²SCAN+U", "program": "dft", "energy_above_hull_meV_per_atom": 6, "band_gap_eV": 3.26, "magnetic_order": "ferrimagnetic", "kind_of_order_is_decided_in_this_method": false}, "notes_on_the_results": {"notes": ["With 2% less and more volume (steps of 0.02 in ln V), and the shape and atoms relaxed, in the same magnetic order, the pressure changes by +1.79 and −1.74 GPa, which is a bulk modulus of 88.1 GPa. Each 1% of volume changes a by 0.04%, b by 0.44% and c by 0.45%, and the angles too.", "The r²SCAN+U gap changes by −31 meV when squeezed and by +29 meV when stretched, so dE/d ln V is 1.50 eV and dE/dP is −17.0 meV per GPa.", "The least direct gap changes by −25 meV when squeezed and by +25 meV when stretched, so its dE/d ln V is 1.24 eV and its dE/dP is −14.1 meV per GPa.", "The integral of the spin density's size, which is 0.46 μB per atom, changes by −0.06% when squeezed and by +0.06% when stretched, so d ln m/d ln V is 0.03. The net moment doesn't change.", "The remaining notes are on the crystal's structure and ground state.", "The crystal's relaxation moved far from the starting structure.", "The crystal lies 6 meV per atom above another structure of this formula, one built by analogy with a form of CaZn₂P₂O₈, in space group P-1.", "The magnetic order is undecided, since the lowest states are too close to rank with confidence.", "The gap depends on the order: in r²SCAN+U and on the same k-points, another state, with opposed spins and no net moment, has a gap that is 0.10 eV wider."]}, "run_times": {"this_property": ["r²SCAN+U relaxation in a fixed cell, 9 runs (52 atoms, 100 k-points, spin-polarised): from 2.3 min (4 steps) to 12 min (6 steps) on 16 vCPUs, summing to 58 min.", "r²SCAN+U single point with band energies, 3 runs (52 atoms, 100 k-points, bands at 27 k-points, spin-polarised): 90 s to 2.2 min each on 16 vCPUs, summing to 5.8 min.", "Together these used 17 vCPU-hours."]}}